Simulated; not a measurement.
{"formula": "NiSO4", "space_group": "Cmcm", "property": "dielectric response", "method": {"name": "r²SCAN+U (U = 2.4 eV on Ni) finite displacements for the vibrations and the Born charges, by forces and Berry phases, and HSE06 perturbation theory for the electronic permittivity, at 0 K, in its magnetic order", "program": "dft", "known_error": "In our tests of this method on magnetic insulators in which HSE06 gave a value, most of them with a U, the electronic permittivity was typically 5% from the measured one (12 crystals, whose mean errors reached 10%), and the static one typically 7% (15, many measured at room temperature, whose mean errors reached 21%)."}, "notes": ["Perturbation theory here doesn't take r²SCAN with spin, so the electronic permittivity is HSE06's, on the same structure.", "The indices and the reflectance, at normal incidence, hold well below the gap and above the vibrations, and the polarisability is by Clausius and Mossotti's relation. A single permittivity is a mean over directions, and the single index and the reflectance follow from the mean electronic permittivity. The principal indices are listed lowest first, and the birefringence is their spread.", "Tensors have x along a and y in the plane of a and b, and a Born tensor is that of the atom at its site's listed position, with a row for each direction of the field. An element's sites are numbered in the structure's order.", "The listed frequencies are harmonic, at Γ and transverse, with each degenerate set given once. Stability away from Γ wasn't calculated.", "The remaining notes are on the crystal's structure and ground state.", "In our tests on oxides of divalent Mn or Ni, the gap in r²SCAN with a U was mostly too narrow, by up to 1.8 eV.", "r²SCAN+U can choose the wrong magnetic order, or give one to a crystal that really has none."], "structure": {"cell": {"a": 5.17, "b": 7.864, "c": 6.323}, "sites": [["Ni", "4a", 0, 0, 0], ["S", "4c", 0, 0.3516, 0.25], ["O", "8f", 0, 0.2516, 0.0564], ["O", "8g", 0.2352, 0.4649, 0.25]], "relaxed_in": "r²SCAN+U (U = 2.4 eV on Ni)", "starting_structure": "a measured one from the Crystallography Open Database"}, "values": {"static_permittivity": 6.31, "electronic_permittivity": 2.99, "ionic_permittivity": 3.33, "refractive_index": 1.73, "principal_refractive_indices": [1.718, 1.725, 1.741], "birefringence": 0.024, "reflectance_below_the_gap": 0.071, "electronic_polarisability_Å3_per_formula_unit": 6.11, "static_permittivity_tensor": [[8.03, 0, 0], [0, 5.42, 0], [0, 0, 5.48]], "electronic_permittivity_tensor": [[3.03, 0, 0], [0, 2.98, 0], [0, 0, 2.95]], "born_charges_e": [{"site": "Ni", "mean": 2.34, "tensor": [[2.3, 0, 0], [0, 2.37, -0.33], [0, 0.3, 2.34]]}, {"site": "S", "mean": 3.98, "tensor": [[4.44, 0, 0], [0, 3.95, 0], [0, 0, 3.55]]}, {"site": "O1", "mean": -1.46, "tensor": [[-0.93, 0, 0], [0, -1.8, -0.75], [0, -0.73, -1.66]]}, {"site": "O2", "mean": -1.69, "tensor": [[-2.44, -0.89, 0], [-0.88, -1.36, 0], [0, 0, -1.29]]}], "infrared_active_frequencies_cm-1": [165, 169, 215, 248, 254, 317, 358, 480, 582, 600, 671, 967, 975, 1129, 1193], "permittivity_that_each_adds": [0.05, 0.36, 0.39, 0.92, 0.19, 0.29, 0.17, 0.04, 0.03, 0.07, 0.09, 0.06, 0.36, 0.18, 0.14], "other_optical_frequencies_cm-1": [162, 167, 184, 216, 228, 248, 302, 350, 451, 487, 494, 590, 603, 686, 963, 975, 1127, 1264], "highest_polar_longitudinal_frequency_cm-1": 1281}, "measured": ["Measured: refractive index 1.695 (powder, at 589 nm, least principal value, grain immersion in white light).", "Measured: refractive index 1.723 (powder, at 589 nm, greatest principal value, grain immersion in white light)."], "ground_state": {"method": "r²SCAN+U", "program": "dft", "energy_above_hull_meV_per_atom": 0, "magnetic_order": "antiferromagnetic"}, "notes_on_the_results": {"notes": ["Of the 3.33 that the ions add to the mean permittivity, 0.92 comes from the vibration at 248 cm⁻¹ (kinetic energy 52% O and 44% Ni), 0.39 from that at 215 cm⁻¹ (65% Ni, 21% O and 14% S) and 0.36 from that at 975 cm⁻¹ (55% O and 45% S). The lowest vibration that adds 0.1 or more is at 169 cm⁻¹ (83% O and 15% Ni), and adds 0.36. The polar vibrations' mean frequency, weighted by what each adds and taken over inverse squares, is 272 cm⁻¹.", "The lowest optical vibration's kinetic energy is 97% Ni, and the highest one's 56% O and 44% S.", "The structure's symmetry forbids piezoelectricity.", "For comparison, the crystal was relaxed again and calculated wholly in PBEsol, with a U of 6.2 eV on Ni. Its volume there is 0.3% larger. That gives a mean electronic permittivity of 3.27 and a static one of 6.79, with the lowest vibration at 158 cm⁻¹. That relaxation, and any run in PBEsol with phonons or Berry phases, count in this record's times, but not in its values."]}, "run_times": {"this_property": ["r²SCAN+U finite-difference Γ-point phonons with their ground state (24 atoms, 36 k-points, spin-polarised): 9.9 min on 16 vCPUs (AMD EPYC).", "r²SCAN+U single point with Berry-phase polarisation, 3 runs (24 atoms, 60 k-points, spin-polarised): 74 s to 2.9 min each on 4 vCPUs (AMD EPYC), summing to 7.0 min.", "r²SCAN+U single point with Berry-phase polarisation, 11 runs (24 atoms, 60 k-points, spin-polarised): 56 s to 1.7 min each on 16 vCPUs (AMD EPYC), summing to 14 min.", "HSE06 single point (24 atoms, 12 k-points, spin-polarised): 18 s on 16 vCPUs (AMD EPYC).", "HSE06 DFPT permittivity and Born charges with their ground state (24 atoms, 12 k-points, spin-polarised): 10 min on 16 vCPUs (AMD EPYC).", "PBEsol+U single point (24 atoms, 36 k-points, spin-polarised): 14 s on 4 vCPUs (AMD EPYC).", "PBEsol+U single point (24 atoms, 144 k-points, spin-polarised): 12 s on 16 vCPUs (AMD EPYC).", "PBEsol+U relaxation (24 atoms, 36 k-points, spin-polarised, 6 steps): 9 s on 16 vCPUs (AMD EPYC).", "PBEsol+U single point with band energies, 2 runs (24 atoms, 144 k-points, spin-polarised): 11 s (bands at 14 k-points) and 21 s (bands at 73 k-points) on 16 vCPUs (AMD EPYC).", "PBEsol+U DFPT Γ-point phonons, permittivity and Born charges with their ground state (24 atoms, 36 k-points, 144-point k-mesh for the field's response in a reduced basis, spin-polarised): 12 min on 16 vCPUs (AMD EPYC).", "Together these used 13 vCPU-hours."]}}